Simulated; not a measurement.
{"formula": "Rh", "space_group": "Cmcm", "property": "optical response and colour of a metal", "method": {"name": "r²SCAN", "program": "dft", "known_error": "In our tests on 21 metals, its reflectance near 633 nm missed the measured one by 4 percentage points in the median, but by 19 to 28 in copper, TiN and AuAl₂, and in an earlier test by 38 in VN."}, "notes": ["The spectrum is that of independent particles, without local fields or spin–orbit coupling. The free electrons' damping isn't calculated, but taken as 0.1 eV. The transitions between bands are smeared by 0.1 eV, and their lifetimes, which would smooth peaks and dips, are left out.", "A reflectance is a flat surface's at normal incidence, and the colour is that of its mirror reflection in daylight. They and ε are means over polarisations. The film is free-standing and has that mean ε, and the sunlight is AM1.5G. The sphere is far smaller than the wavelength, and a value for a range is a mean over photon energy.", "The lowest plasmon is taken as the first energy at which ε₁ rises through zero with an ε₂ under 2, or under 5 if that zero is sharp. The strongest peak of energy loss can lie far higher. Over 8 eV ε₁ often grazes zero, so the plasmon can be many eV wide, and another zero could have counted. Its energy hasn't been tested against measurement."], "caution": "The crystal's structure or ground state is in some doubt; see the notes after the results.", "structure": {"cell": {"a": 2.683, "b": 9.9, "c": 8.372}, "sites": [["Rh", "4c", 0, 0.0244, 0.25], ["Rh", "4c", 0, 0.7567, 0.25], ["Rh", "8f", 0, 0.3713, 0.0189]], "relaxed_in": "r²SCAN", "starting_structure": "a calculated one from the Open Quantum Materials Database"}, "values": {"unscreened_plasma_energy_of_free_electrons_eV": 5.36, "least_unscreened_plasma_energy_over_polarisations_eV": 4.37, "polarisation_of_plasmon_and_onset": "along a", "lowest_plasmon_eV": 9.3, "interband_onset_eV": null, "reflectance_percent": {"450 nm": 76, "550 nm": 77, "633 nm": 78, "650 nm": 79}, "permittivity_at_633_nm": {"ε1": -31, "ε2": 39}, "interband_ε2": {"0.5 eV": 222, "0.75 eV": 129, "1 eV": 95, "1.25 eV": 76, "1.5 eV": 62, "2 eV": 37, "3 eV": 18, "5 eV": 5.0}, "plasmonic_quality_−ε1/ε2_at_633_nm": 0.79, "colour_CIELAB": {"L*": 90, "a*": 0, "b*": 1, "C*": 1}, "sunlight_absorbed_by_an_opaque_piece_percent": 20, "daylight_through_a_10_nm_film_percent": 9, "width_of_hyperbolic_range_eV": 0.0, "absorption_of_a_small_sphere_in_water_um2_per_um3": {"400 to 700 nm": 6.1, "700 to 1350 nm": 1.7}, "mean_interband_ε2_from_800_to_2500_nm": 106}, "measured": ["Measured on Rh (Fm-3m): plasma energy 4.16 eV (from infrared Drude fit, optical).", "Measured on Rh (Fm-3m): plasma energy 5.19 eV (from infrared Drude fit, optical)."], "ground_state": {"method": "r²SCAN", "program": "dft", "energy_above_hull_meV_per_atom": 107, "magnetic_order": "none"}, "notes_on_the_results": {"notes": ["The free electrons' plasma energy is 5.36 eV (6.7 along a, 4.4 along b and 4.8 along c). The plasmon is given for light polarised along a, where the crystal conducts best. With the transitions between bands, the lowest plasmon lies at 9.30 eV, where that polarisation's ε₁ rises through zero and ε₂, with the free electrons' part, is 1.3.", "For light polarised along a, the ε₂ of the transitions between bands is already over 1 at 0.3 eV, the lowest energy that is looked at, so no onset is given. A clear window, in which it stays under 1 just above the plasmon, is looked for only where the plasmon lies under 5 eV.", "At 633 nm, depending on the polarisation, it reflects 75% along a, 79% along b and 81% along c, a contrast of 5 points by the unrounded values.", "The absorption of a small sphere of it in water has no strong, clear peak between 0.5 and 5 eV, but rises to 65 μm² per μm³ by 5 eV. The sphere's plasmon needs ε₁ near −3.5 and a small ε₂.", "The remaining notes are on the crystal's structure and ground state.", "Another structure of this formula, a measured one (COD 9008482) in space group Fm-3m, lies 107 meV per atom below the crystal."]}, "run_times": {"this_property": ["r²SCAN single point with independent-particle optics (8 atoms, 640 k-points, 320-point k-mesh for the optics, 147 bands, k·p interpolation between the k-points): 2.0 min on 4 vCPUs (AMD EPYC)."]}}